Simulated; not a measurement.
{"formula": "Pd8CuAl2", "space_group": "C2/m", "property": "plasma frequency and Fermi velocity", "method": {"name": "r²SCAN", "program": "The DFT code and BoltzTraP2 26.3.1", "known_error": "In our tests on 28 metals, its plasma frequencies missed the measured ones by 13% in the median and were mostly too high, most of all in the magnets Fe and FeSn, at 1.7 and 2.6 times the measured."}, "notes": ["BoltzTraP2 interpolated the bands from 7774 irreducible k-points. The sums over the Fermi surface are at 300 K, without spin–orbit coupling. The plasma frequency is Drude's, unscreened. All electrons are taken to have one mean free path λ, which isn't calculated. Correlations that make electrons heavier are left out."], "values": {"plasma_frequency_eV": 4.82, "rms_fermi_velocity_1e5_m_per_s": 5.93, "resistivity_times_mean_free_path_1e-16_ohm_m2": 13.9, "lowest_plasma_frequency_eV": 4.08, "highest_plasma_frequency_eV": 5.22, "resistivity_times_mean_free_path_along_best_axis_1e-16_ohm_m2": 12.3, "resistivity_times_mean_free_path_along_worst_axis_1e-16_ohm_m2": 16.9}, "structure": {"cell": {"a": 13.437, "b": 4.046, "c": 6.149, "beta": 108.81}, "sites": [["Pd", "4i", 0.1038, 0, 0.4632], ["Pd", "4i", 0.1759, 0, 0.9285], ["Pd", "4i", 0.3476, 0, 0.7862], ["Pd", "4i", 0.4583, 0, 0.2666], ["Cu", "2a", 0, 0, 0], ["Al", "4i", 0.2815, 0, 0.3437]], "relaxed_in": "r²SCAN", "starting_structure": "a calculated one from the Alexandria database"}, "ground_state": {"method": "r²SCAN", "program": "dft", "energy_above_hull_meV_per_atom": 33, "magnetic_order": "none"}, "notes_on_the_results": {"notes": ["The plasma frequency is 5.22 eV at 6° from the normal to the ab plane, 5.08 at 6° from a and 4.08 along b, with a root mean square of 4.82. On their own k-mesh, these sums have 0.36 states per eV and atom at the Fermi level.", "The resistivity times λ is 12.3 × 10⁻¹⁶ Ω m² at 15° from c, 13.2 at 15° from the normal to the bc plane and 16.9 along b, with a harmonic mean of 13.9."]}, "run_times": {"this_property": ["r²SCAN single point with band energies, 21 runs (11 atoms, 336 k-points): from 15 s (bands at 403 k-points) to 30 s (bands at 863 k-points) on 16 vCPUs, summing to 7.6 min.", "BoltzTraP2, band interpolation and Boltzmann transport, 4 runs (11 atoms, 7 bands): from 8 s (128 irreducible k-points) to 43 s (2,831 irreducible k-points) on 4 vCPUs (Intel Xeon), summing to 75 s.", "BoltzTraP2, band interpolation and Boltzmann transport (11 atoms, 7 bands, 7,774 irreducible k-points): 3.1 min on 32 vCPUs (AMD EPYC).", "Together these used 3.7 vCPU-hours."]}}